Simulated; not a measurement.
{"formula": "K2MgNpSe4", "space_group": "P2/m", "property": "magnetic ordering temperature, exchange couplings and magnons", "method": {"name": "r²SCAN+rVV10 fit to collinear orders' energies, with a classical Monte Carlo", "program": "The DFT code and UppASD 6.0.2", "known_error": "Our tests had too few crystals with such spins to give its error."}, "notes": ["The couplings are from the energies of collinear orders, with the relaxed crystal held. 16 runs were made, in cells of up to 32 atoms. The k-meshes have 12 to 24 points.", "The Curie–Weiss temperature is much rougher than an ordering temperature, and can have the wrong sign where couplings compete.", "With the same couplings, quantum spins S would have mean-field and Curie–Weiss temperatures (S + 1)/S times as large as these classical ones.", "The remaining notes are on the crystal's structure and ground state.", "A partly filled 5f shell has several states in r²SCAN, and a calculation can end in one that is up to 0.1 eV per atom above the lowest, with another gap and another ranking of the magnetic orders.", "The ground state's moments on neptunium are the spins alone, without the orbital moments that spin–orbit coupling brings. The real moments on neptunium, and their order, may be quite different, or they may vanish.", "r²SCAN puts the filled 5f levels of neptunium too high and the empty ones too low, so the real gap may be much wider than r²SCAN's.", "r²SCAN+rVV10 can choose the wrong magnetic order, or give one to a crystal that really has none."], "caution": "Some of these results are doubtful; see the notes after them.", "structure": {"cell": {"a": 7.03, "b": 4.167, "c": 7.911, "beta": 107.71}, "sites": [["K", "1a", 0, 0, 0], ["K", "1e", 0.5, 0.5, 0], ["Mg", "1f", 0, 0.5, 0.5], ["Np", "1g", 0.5, 0, 0.5], ["Se", "2m", 0.2316, 0, 0.6979], ["Se", "2n", 0.2615, 0.5, 0.2932]], "relaxed_in": "r²SCAN+rVV10", "starting_structure": "a calculated one from the Alexandria database"}, "values": {"neel_temperature_K": null}, "ground_state": {"method": "r²SCAN+rVV10", "program": "dft", "energy_above_hull_meV_per_atom": 13, "magnetic_order": "antiferromagnetic"}, "notes_on_the_results": {"notes": ["Because of the f moments of Np, none of the figures below is given as a value.", "They are fitted to E = −Σ J e·e over pairs of unit vectors, so a positive J favours parallel spins. There are 5 couplings, out to 8.3 Å, which take in those of longer bonds. Of the couplings, 2 are too small to tell from none, and taken as none. The fit misses the energies by 0.04 meV per spin, where those energies span 5.7 meV per spin. The spins are Np 3.0 μB, by the orders' net moments. Spin–orbit coupling is left out, and the functional describes the f moments of Np badly, so what follows may be far from the truth.", "The chief couplings in meV, each with the first atom's number of such neighbours and how their spins lie: Np–Np +1.95 (2 at 4.17 Å, parallel), −0.43 (4 at 8.17 Å, opposed), −0.30 (2 at 8.33 Å, parallel).", "All of one atom's couplings add up to: Np +5.03 meV. In such a sum each counts as positive where it favours this order. In the model, parallel spins lie 1.7 meV per spin above this order, with the structure held.", "In the model this order is stable against every small turn, so no spiral, canting or other order lies lower.", "In a classical Monte Carlo (UppASD) it orders at 7.7 K, against 19 K in mean field. In one direction its order has next to no stiffness, since its layers or chains are hardly coupled or since couplings cancel, and a lone layer or chain of such spins never quite orders. So the Monte Carlo's figure is only an estimate: the temperature at which the order spreads across the finite sample that was simulated, or across one of its layers. Whether and where the real crystal orders would depend on its anisotropy and on quantum fluctuations, which are left out. The Curie–Weiss temperature is +6.0 K for these classical spins.", "Magnons, by UppASD's linear spin-wave theory without anisotropy: their band is 6.4 meV wide, and long waves travel at 1.2 km/s in the fastest direction. The long waves' speed in the slowest direction couldn't be settled."]}, "run_times": {"this_property": ["r²SCAN+rVV10 single point, 16 runs (spin-polarised): from 47 s (16 atoms, 24 k-points) to 4.2 min (32 atoms, 12 k-points) on 16 vCPUs (Intel Xeon), summing to 30 min.", "UppASD, classical Heisenberg Monte Carlo temperature scan with the model's ground state and spin waves (2 spins and 8 couplings per cell, supercells of some thousands of spins): 17 s on 16 vCPUs (AMD EPYC).", "Together these used 8.0 vCPU-hours."]}}